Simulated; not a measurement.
{"formula": "CsZnCrCl6", "space_group": "P312", "property": "orbital make-up of the electronic states", "method": {"name": "r²SCAN+U+rVV10 (U = 1 eV on Cr), with Löwdin's projections of the states", "program": "our DFT code", "known_error": "In our tests on eleven compounds of Cr to Ni, VASP's U, which acts on other orbitals than our DFT code's, gave the d states 1 to 9 points more of the valence edge, in one made the lowest empty state another band's, and moved the d states' centre up by up to 0.4 eV and the anion's p down by up to 0.6 in the five where those were compared, while another choice of orbitals often changes a share by 10 to 60% of itself."}, "notes": ["Our DFT code projects the states on free atoms' orbitals, made orthogonal by Löwdin's method, and our own script averages over energy, so counts and shares are approximate.", "A shell's centre is the mean energy of the middle 80% of its filled states, over all its element's atoms, and its marks are the means around their 10% and 90% points. Its count includes its share of the bonds, so a formally empty shell has one too.", "In our tests against measurement (in arXiv:1505.05245 and arXiv:2007.11150), r²SCAN put the d states of Zn and Cd 1.6 to 3.2 eV too high.", "Energies are from the valence-band top, and states are counted down to −17 eV. A shell may have gaps between its marks, so its centre is a mean and needn't be a level. Weight in a distant band can pull a mark far out, and the centre too.", "The U lowers the filled states of the shell that it acts on and raises the empty ones, so these figures depend on its size.", "The shares of the highest filled and the lowest empty state are means over any states that are degenerate with them. Those within 0.3 eV can differ, since a flatter band nearby can outweigh that state.", "The rest of the states lies in shells that aren't named, such as most elements' outer s, or in no orbital, as between the atoms. Most metals' empty p shells aren't projected on, so their neighbours' counts and shares take in part of that weight.", "The empty d shell of Cs isn't projected on, so the other atoms' shares take in part of that weight.", "These states are calculated without spin–orbit coupling, which would split Cs 5p.", "The remaining notes are on the crystal's structure and ground state.", "In our tests on five chlorides and bromides, the gap in r²SCAN with a U was up to 1.5 eV too narrow.", "r²SCAN+U+rVV10 can choose the wrong magnetic order, or give one to a crystal that really has none."], "caution": "The crystal's structure or ground state is in some doubt; see the notes after the results.", "values": {"filled_shells": {"Cs 5p": {"electrons_per_atom": 6.0, "centre_eV": -6.26, "lower_mark_eV": -6.3, "upper_mark_eV": -5.8}, "Zn 3d": {"electrons_per_atom": 10.0, "centre_eV": -4.86, "lower_mark_eV": -5.0, "upper_mark_eV": -3.8}, "Cr 3d": {"electrons_per_atom": 4.4, "centre_eV": -1.84, "lower_mark_eV": -4.6, "upper_mark_eV": -0.1}, "Cl 3p": {"electrons_per_atom": 5.6, "centre_eV": -1.65, "lower_mark_eV": -3.6, "upper_mark_eV": -0.3}}, "shares_within_0.3_eV_of_the_valence_band_top_percent": {"Cl 3p": 80, "Cr 3d": 16, "Zn 3d": 3, "the rest": 1}, "shares_within_0.3_eV_of_the_conduction_band_bottom_percent": {"Cr 3d": 61, "Cl 3p": 33, "the rest": 6}, "shares_of_the_highest_filled_state_percent": {"Cl 3p": 69, "Cr 3d": 28, "Zn 3d": 1, "the rest": 1}, "shares_of_the_lowest_empty_state_percent": {"Cr 3d": 62, "Cl 3p": 31, "the rest": 7}}, "structure": {"cell": {"a": 6.21, "c": 7.82}, "sites": [["Cs", "1a", 0, 0, 0], ["Zn", "1d", "1/3", "2/3", 0.5], ["Cr", "1f", "2/3", "1/3", 0.5], ["Cl", "6l", 0.3701, 0.0112, 0.326]], "relaxed_in": "r²SCAN+U+rVV10 (U = 1 eV on Cr)", "starting_structure": "a calculated one from the Alexandria database"}, "ground_state": {"method": "r²SCAN+U+rVV10", "program": "our DFT code", "energy_above_hull_meV_per_atom": 46, "magnetic_order": "antiferromagnetic", "kind_of_order_is_decided_in_this_method": false}, "notes_on_the_results": {"notes": ["The highest energy at which Cs 5p holds most of the states is −6.16 eV, and the next band begins 1.10 eV above that.", "The remaining notes are on the crystal's structure and ground state.", "The magnetic order is undecided, since the lowest states are too close to rank with confidence.", "The gap depends on the order: in r²SCAN+U+rVV10 and on the same k-points, another state, with a net moment of 3.0 μB per formula unit, has a gap that is 0.07 eV narrower."]}, "run_times": {"this_property": ["Our DFT code, r²SCAN+U+rVV10 single point with density of states (18 atoms, 5×5×5 k-mesh, 11×11×11 k-mesh for the density of states, spin-polarised): 6.8 min on 16 vCPUs (Intel Xeon)."]}}